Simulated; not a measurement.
{"formula": "Ta4Nb4Mo3", "space_group": "C2/m", "property": "electric field gradients and quadrupole couplings", "method": {"name": "r²SCAN", "program": "dft", "known_error": "In our tests on 74 crystals, 83 quadrupole couplings of various elements lay typically 10% from the measured ones, and within 25% four times in five, though small ones can be far off."}, "notes": ["Spin–orbit coupling is left out, which can move the gradients at and beside Ta. In our tests it moved some heavy elements' by next to nothing, and Bi's in Bi₂Se₃ by over half."], "caution": "Some of these results are doubtful; see the notes after them.", "values": {"sites": null}, "structure": {"cell": {"a": 28.879, "b": 4.578, "c": 2.88, "beta": 93.5}, "sites": [["Ta", "4i", 0.0903, 0, 0.7413], ["Ta", "4i", 0.2735, 0, 0.1883], ["Nb", "4i", 0.1803, 0, 0.4319], ["Nb", "4i", 0.4549, 0, 0.6555], ["Mo", "2a", 0, 0, 0], ["Mo", "4i", 0.3648, 0, 0.9074]], "relaxed_in": "r²SCAN", "starting_structure": "a calculated one from the Alexandria database"}, "ground_state": {"method": "r²SCAN", "program": "dft", "energy_above_hull_meV_per_atom": 52, "magnetic_order": "none"}, "notes_on_the_results": {"notes": ["The gradients are for atoms at rest. Vzz is the tensor's principal value of largest size, in 10²¹ V/m², and η its asymmetry. C_Q is the size of eQVzz/h, for ⁹³Nb, which has spin 9/2 and Q = −320 mb (Stone, IAEA, INDC(NDS)-0833, 2021). A site's number counts its element's sites in the structure's order. None is given as a value, since a gradient at Nb didn't settle.", "The gradient at Nb1 didn't settle, since its Vzz of about +1.01 changes by 0.34 on a coarser mesh of k-points.", "The gradient at Nb2 didn't settle, since its Vzz of about +1.00 changes by 0.31 on a coarser mesh of k-points.", "Vzz at other sites: Ta1 −3.10, Ta2 −4.13, Mo1 −0.89, Mo2 −0.51. Vzz at Mo is unsure, since it changes much with the k-points.", "At another element's site that isn't called unsure, a coarser mesh of k-points may change the gradient by up to a quarter, or by 0.04 × 10²¹ V/m² where it is small."]}, "run_times": {"this_property": ["r²SCAN single point with electric field gradients, 2 runs (11 atoms): 13 s (480 k-points) and 21 s (990 k-points) on 16 vCPUs (AMD EPYC)."]}}